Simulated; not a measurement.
{"formula": "MgPt3", "space_group": "Cmmm", "property": "relaxed structure and formation energy", "method": {"name": "r²SCAN", "program": "our DFT code", "known_error": "On alloys and other crystals with few anions or none in our tests, it missed measured formation enthalpies by 0.05 eV per atom and volumes by 1.5% on average. Its competing phases and elements may have used any of our builds. Put on one zero, their energies agreed within 0.13 meV per atom in nine of ten, but about one magnetic run in fifty ended in another state."}, "notes": ["A learned potential took the relaxation's first steps, and DFT finished it. No distortion of lower symmetry was looked for, except any that an order of spins or orbitals brings, so the crystal may be unstable against one.", "The values with spin–orbit coupling rest on a further run, with no atom moved. All the others leave it out. In our tests on six compounds, our DFT code and VASP differed by 0.01 eV per atom on average in the coupling's effect on the formation energy.", "The hull is built from a list of measured and predicted phases of these elements, in the same method. Most of those were relaxed by a learned potential and then loosely by DFT, which in a few left the potential's cell as it was.", "In our tests the cohesive energies of 22 transition metals missed by 0.4 eV per atom on average, and a compound carries its elements' errors in proportion.", "The states at the Fermi level are averaged over about 0.1 eV.", "A label such as Pt1 counts that element's sites, in the structure's order.", "The formation energy is relative to hcp Mg and fcc Pt."], "structure": {"cell": {"a": 5.622, "b": 7.609, "c": 2.853}, "sites": [["Mg", "2a", 0, 0, 0], ["Pt", "2b", 0.5, 0, 0], ["Pt", "4f", 0.25, 0.25, 0.5]], "relaxed_in": "r²SCAN", "before_relaxation": {"source": "a calculated one from the Alexandria database", "space_group": "Cmmm", "cell": {"a": 5.662, "b": 7.712, "c": 2.862}, "sites": [["Mg", "2a", 0, 0, 0], ["Pt", "2b", 0.5, 0, 0], ["Pt", "4f", 0.25, 0.25, 0.5]]}}, "values": {"formation_energy_eV_per_atom": -0.571, "energy_above_hull_meV_per_atom": 54, "cohesive_energy_eV_per_atom": 5.26, "band_gap_eV": 0.0, "states_at_fermi_level_per_eV_per_atom": 0.72, "unenhanced_sommerfeld_coefficient_mJ_per_K2_per_mol_of_atoms": 1.69, "density_g_per_cm3": 16.59, "volume_Å3_per_atom": 15.25, "magnetic_order": "none", "formation_energy_with_spin_orbit_eV_per_atom": -0.545, "band_gap_with_spin_orbit_eV": 0.0, "states_at_fermi_level_with_spin_orbit_per_eV_per_atom": 0.7, "dimensions_of_bonding": 3, "is_polar": false, "nearest_neighbours_Å": {"Mg–Pt": 2.76, "Pt–Pt": 2.76}, "neighbours": {"Mg": "10 Pt (8 at 2.76 and 2 at 2.81 Å) and 2 Mg at 2.85 Å [cuboctahedron]", "Pt1": "10 Pt (8 at 2.76 and 2 at 2.85 Å) and 2 Mg at 2.81 Å [cuboctahedron]", "Pt2": "8 Pt (4 at 2.76, 2 at 2.81 and 2 at 2.85 Å) and 4 Mg at 2.76 Å [cuboctahedron]"}, "lowest_mixture_of_other_formulas": [{"formula": "Mg3Pt7", "space_group": "C2/m", "share_of_atoms": 0.625, "formation_energy_eV_per_atom": -0.665, "structure_is_from": "Alexandria"}, {"formula": "MgPt5", "space_group": "Cmmm", "share_of_atoms": 0.375, "formation_energy_eV_per_atom": -0.439, "structure_is_from": "Alexandria"}], "energy_above_that_mixture_meV_per_atom": 9}, "measured": ["Measured on MgPt3 (Pm-3m): formation enthalpy -178 kJ/mol, or -0.4612 eV/atom (powder, 298 K, solution calorimetry in tin).", "Measured on MgPt3 (Pm-3m): formation enthalpy -178 kJ/mol, or -0.461 eV per atom (at 298 K, by solution calorimetry).", "Measured on MgPt3 (P4/mmm): volume 14.00 Å³/atom (diffraction)."], "notes_on_the_results": {"notes": ["The crystal lies 54 meV per atom above another structure of this formula, one from the Materials Project in space group Pm-3m. That structure has a formation energy of −0.625 eV per atom and 15.2 Å³ per atom, and is listed with 4 atoms in its primitive cell. On its own mesh of k-points, that structure's gap is zero in r²SCAN. The Materials Project or the COD lists a sample in that space group.", "No lower state came from starting with parallel spins."]}, "run_times": {"relaxation_and_ground_state": ["The learned potential PET-MAD, first guess at the structure, which DFT may not use (4 atoms): 13 s on 4 vCPUs (Intel Xeon).", "Our DFT code, r²SCAN single point, 4 runs (4 atoms): from 6 s (128 k-points, spin-polarised) to 13 s (576 k-points, spin-polarised, light settings) on 4 vCPUs (Intel Xeon), summing to 35 s.", "Our DFT code, r²SCAN relaxation (4 atoms, 600 k-points, 6 steps): 17 s on 4 vCPUs (Intel Xeon).", "Our DFT code, r²SCAN relaxation (4 atoms, 3,456 k-points, 5 steps): 22 s on 16 vCPUs (Intel Xeon).", "Our DFT code, r²SCAN single point with band energies (4 atoms, 686 k-points, bands at 480 k-points): 13 s on 4 vCPUs (Intel Xeon).", "Our DFT code, r²SCAN single point with density of states (4 atoms, 2,662 k-points): 22 s on 4 vCPUs (Intel Xeon).", "Our DFT code, r²SCAN+SOC single point with density of states (4 atoms, 2,662 k-points): 33 s on 16 vCPUs (Intel Xeon).", "Together these used 21 vCPU-minutes."]}}